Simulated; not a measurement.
{"formula": "LaMgIrSi2", "space_group": "I-4m2", "property": "electric field gradients and quadrupole couplings", "method": {"name": "r²SCAN", "program": "dft", "known_error": "These runs use's own PAW data, which differ from the ground state's."}, "notes": ["The gradients are for atoms at rest. Vzz is the tensor's principal value of largest size. A coupling is the size of eQVzz/h, for the isotope's tabulated quadrupole moment Q (Stone, IAEA, INDC(NDS)-0833, 2021).", "Spin–orbit coupling is left out, which can move the gradients at and beside Ir. In our tests it moved some heavy elements' by next to nothing, and Bi's in Bi₂Se₃ by over half."], "caution": "Some of these results are doubtful; see the notes after them.", "structure": {"cell": {"a": 4.158, "c": 10.799}, "sites": [["La", "2a", 0, 0, 0], ["Mg", "2c", 0, 0.5, 0.25], ["Ir", "2d", 0, 0.5, 0.75], ["Si", "4e", 0, 0, 0.3858]], "relaxed_in": "r²SCAN", "starting_structure": "a calculated one from the Open Quantum Materials Database"}, "values": {"sites": {"La": {"Vzz_1e21_V_per_m2": -0.68, "asymmetry": 0.0, "isotope": "139La", "quadrupole_coupling_size_MHz": 3.39, "highest_NQR_line_MHz": 0.727}, "Mg": {"Vzz_1e21_V_per_m2": 0.31, "asymmetry": 0.0, "isotope": "25Mg", "quadrupole_coupling_size_MHz": 1.5, "highest_NQR_line_MHz": 0.449}, "Ir": {"Vzz_1e21_V_per_m2": -8.62, "asymmetry": 0.0, "Vzz_axis": "along c", "isotope": "191Ir", "quadrupole_coupling_size_MHz": 170, "highest_NQR_line_MHz": 85.0}, "Si": {"Vzz_1e21_V_per_m2": -2.16, "asymmetry": 0.92}}}, "ground_state": {"method": "r²SCAN", "program": "dft", "energy_above_hull_meV_per_atom": 81, "magnetic_order": "none"}, "notes_on_the_results": {"notes": ["By Löwdin's projections in the DFT code, Ir's d orbitals hold 8.22 electrons, and dxy + dx²−y² − (dxz + dyz)/2 − dz² is +0.15, with z along the axis of Vzz. These counts move charge from anions to cations, so they compare only between sites with like neighbours, and to about 0.03 electron. A positive imbalance makes Vzz more positive, but uneven p orbitals, which aren't counted, often outweigh it.", "The gradient at Ir is less sure than the known error says.", "At La, Mg and Si, a coarser mesh of k-points may change the gradient by up to a quarter, or by 0.04 × 10²¹ V/m² where it is small.", "Where the asymmetry is near 1, Vzz's sign and axis say little.", "The remaining notes are on the crystal's structure and ground state.", "Another structure of this formula, one from our own calculations in space group P4/nmm, lies 73 meV per atom below the crystal."]}, "run_times": {"this_property": ["r²SCAN single point with electric field gradients (5 atoms, 4,608 k-points): 22 s on 4 vCPUs (Intel Xeon).", "r²SCAN single point with electric field gradients on a coarser k-mesh as a check (5 atoms, 1,944 k-points): 12 s on 4 vCPUs (Intel Xeon).", "r²SCAN single point (5 atoms, 972 k-points): 20 s on 4 vCPUs (AMD EPYC).", "Together these used 3.6 vCPU-minutes."]}}